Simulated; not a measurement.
{"formula": "CsLu7S11", "space_group": "Cmce", "property": "relaxed structure and ground state", "method": {"name": "MS2", "program": "VASP 6.6.1", "in_general": "The crystal is relaxed with density functional theory in VASP, a plane-wave PAW code, using MS2, a meta-GGA functional, with spin. DFT starts from a learned potential's guess (PET-MAD or PET-OMat) where that lies near the starting structure, and from the starting structure too where the guess goes far. A few collinear magnetic orders are tried wherever a moment survives, and the relaxation keeps the starting symmetry unless such an order lowers it. All this is at 0 K, for perfectly ordered crystals, without zero-point energy, spin–orbit coupling, a Hubbard U or long-range dispersion forces. VASP gives the energies, forces and stresses, and our own optimiser moves the atoms and the cell, with the stress corrected for the finite cutoff. In our tests, runs on one structure settled in states up to 0.17 eV per atom apart, and volumes were up to 8% too small."}, "structure": {"cell": {"a": 15.241, "b": 13.304, "c": 18.729}, "sites": [["Cs", "8f", 0, 0.0879, 0.0939], ["Lu", "8c", 0.25, 0.25, 0], ["Lu", "8d", 0.3772, 0, 0], ["Lu", "8f", 0, 0.0963, 0.6751], ["Lu", "16g", 0.127, 0.1738, 0.3268], ["Lu", "16g", 0.2445, 0.0801, 0.8408], ["S", "8e", 0.25, 0.2622, 0.25], ["S", "8f", 0, 0.0736, 0.4092], ["S", "8f", 0, 0.2385, 0.2474], ["S", "16g", 0.1261, 0.161, 0.5823], ["S", "16g", 0.1293, 0.1731, 0.9161], ["S", "16g", 0.1296, 0.0027, 0.745], ["S", "16g", 0.2431, 0.0858, 0.4176]], "relaxed_in": "MS2", "starting_structure": "a measured one from the Crystallography Open Database", "before_relaxation": {"space_group": "Cmce", "cell": {"a": 15.228, "b": 13.357, "c": 18.777}, "sites": [["Cs", "8f", 0, 0.0896, 0.0911], ["Lu", "8c", 0.25, 0.25, 0], ["Lu", "8d", 0.3768, 0, 0], ["Lu", "8f", 0, 0.0969, 0.6758], ["Lu", "16g", 0.1271, 0.1743, 0.3265], ["Lu", "16g", 0.2432, 0.0795, 0.8411], ["S", "8e", 0.25, 0.2638, 0.25], ["S", "8f", 0, 0.0742, 0.4089], ["S", "8f", 0, 0.2363, 0.246], ["S", "16g", 0.1264, 0.1603, 0.5821], ["S", "16g", 0.1277, 0.1727, 0.9165], ["S", "16g", 0.1295, 0.0023, 0.7449], ["S", "16g", 0.2438, 0.0862, 0.4177]]}}, "values": {"volume_Å3_per_atom": 24.98, "density_g_per_cm3": 5.98, "formation_energy_eV_per_atom": -2.136, "band_gap_eV": 2.12, "least_direct_gap_eV": 2.21, "magnetic_order": "none"}, "measured": ["Measured at an unlisted temperature: a = 15.228 Å, b = 13.357 Å and c = 18.777 Å (Lin et al., Inorganic Chemistry, 2012; COD 4328906). The relaxed volume is 0.6% smaller. In the measured cell, the relaxed fractional coordinates put every atom within 0.06 Å of its measured place."], "notes_on_the_results": {"notes": ["Relaxed CsLu₇S₁₁: space group Cmce, 76 atoms in the primitive cell, 24.98 Å³ per atom, 5.98 g/cm³", "Neighbours: Cs has 11 S at 3.50 to 4.03 Å. Lu1, Lu2, Lu3 and Lu4 have 6 S at 2.58 to 2.81 Å [LuS₆ octahedron, angles 83 to 98°]. Lu5 has 6 S at 2.57 to 2.71 Å [LuS₆ octahedron, angles 84 to 99°]. S1 has 4 Lu (2 at 2.64 and 2 at 2.70 Å). S2 has 5 Lu (2 at 2.71, 1 at 2.76 and 2 at 2.81 Å). S3 has 3 Lu (1 at 2.58 and 2 at 2.59 Å) and 1 Cs at 3.50 Å. S4 and S6 have 4 Lu at 2.64 to 2.73 Å and 1 Cs at 3.80 to 3.86 Å. S5 has 3 Lu (1 at 2.57, 1 at 2.63 and 1 at 2.64 Å) and 2 Cs at 4.00 and 4.03 Å. S7 has 4 Lu at 2.64 to 2.72 Å and 1 Cs at 3.92 Å. The shortest Lu–Lu distance is 3.40 Å.", "Formation energy: −2.136 eV per atom, from bcc Cs (space group Im-3m), hcp Lu (space group P6_3/mmc) and orthorhombic S₈ (space group Fddd).", "Magnetism: no moments survive from a start with parallel spins.", "Band gap (MS2): 2.12 eV, indirect, from Γ to the zone-boundary point k = (1, 0, 0). The least direct gap is 2.21 eV, at the zone-boundary point k = (1, 0, 0). Here k is in the reciprocal axes of the conventional cell."]}, "run_times": {"this_calculation": ["The learned potential PET-MAD, first guess at the structure, which DFT may not use (76 atoms): 10 s on 4 vCPUs (Intel Xeon).", "VASP, MS2 single point, 2 runs (76 atoms): 99 min (4 k-points, spin-polarised, light settings) and 1.9 h (16 k-points) on 16 vCPUs.", "The learned potential PET-OMat, finite-difference Hessian to precondition DFT's relaxation (76 atoms): 22 s on 4 vCPUs (AMD EPYC).", "VASP, MS2 relaxation (76 atoms, 4 k-points, 5 steps): 4.2 h on 32 vCPUs (Intel Xeon).", "VASP, MS2 single point with band energies (76 atoms, 8 k-points, bands at 20 k-points): 1.7 h on 32 vCPUs (Intel Xeon).", "Together these used 244 vCPU-hours."]}}